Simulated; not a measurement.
{"formula": "Ce2Mn3Cu9As7", "space_group": "P-6", "property": "magnetic ground state among collinear orders", "method": {"name": "r²SCAN", "program": "dft", "known_error": "On compounds of Ce, Yb and the actinides in our tests, it told rightly whether a magnet has a net moment or is an antiferromagnet in 29 of 41, and gave moments to 30 of 43 that have no magnetic order. Its competing phases and elements may have used any of our builds. Put on one zero, their energies agreed within 0.13 meV per atom in nine of ten, but about one magnetic run in fifty ended in another state."}, "notes": ["The moments are spins alone, and a site's is that within a sphere whose radius is about 0.4 of its atom's shortest bond.", "A label such as Ce1 counts that element's sites, in the structure's order.", "r²SCAN leaves the 4f electron of trivalent Ce at the Fermi level, which can make an insulator a metal. A partly filled 4f shell has several states in r²SCAN, and a calculation can end in one that is up to 0.1 eV per atom above the lowest.", "Plain r²SCAN's moments in the antiferromagnetic metals that we tested were about right where the measured ones are large, but 1 to 2 μB too high where those are about 2 μB or less. Plain r²SCAN also gives moments, small or large, to many metals that have no magnetic order.", "The moment on Ce is the spin alone, without the orbital moment, which opposes the spin and is usually larger."], "caution": "Some of these results are doubtful; see the notes after them.", "structure": {"cell": {"a": 9.903, "c": 3.993}, "sites": [["Ce", "1a", 0, 0, 0], ["Ce", "1d", "1/3", "2/3", 0.5], ["Mn", "3j", 0.4429, 0.2085, 0], ["Cu", "3j", 0.0845, 0.7018, 0], ["Cu", "3k", 0.0321, 0.2811, 0.5], ["Cu", "3k", 0.5063, 0.4542, 0.5], ["As", "1f", "2/3", "1/3", 0.5], ["As", "3j", 0.0833, 0.4488, 0], ["As", "3k", 0.2471, 0.2157, 0.5]], "relaxed_in": "r²SCAN", "starting_structure": "a measured one from the Crystallography Open Database"}, "values": {"magnetic_order": "antiferromagnetic", "kind_of_order_is_decided_in_this_method": true, "net_moment_μB_per_formula_unit": 0.0, "site_moments_μB": {"Ce1": [1.03, -1.03], "Ce2": [1.01, -1.01], "Mn": [4.09, -4.09]}, "list_of_orders": [{"order": "spins opposed in none of the Mn–Mn pairs at 3.32 Å, all at 4.00 Å, 2/3 at 6.58 Å, half of the Ce1–Ce2 pairs at 6.05 Å and 1/3 of the Ce1–Mn pairs at 3.80 Å", "energy_meV_per_magnetic_atom": -102}, {"order": "the ground state's order (spins opposed in none of the Mn–Mn pairs at 3.32 Å, all at 4.00 Å, none at 6.58 Å, half of the Ce1–Ce2 pairs at 6.05 Å and all of the Ce1–Mn pairs at 3.80 Å)", "energy_meV_per_magnetic_atom": -99}, {"order": "spins opposed in 2/3 of the Mn–Mn pairs at 3.32 Å, all at 4.00 Å, none at 6.58 Å, half of the Ce1–Ce2 pairs at 6.05 Å and all of the Ce1–Mn pairs at 3.80 Å", "energy_meV_per_magnetic_atom": -98}, {"order": "Ce opposed to Mn (spins opposed in none of the Mn–Mn pairs at 3.32 Å, none at 4.00 Å, none at 6.58 Å, none of the Ce1–Ce2 pairs at 6.05 Å and all of the Ce1–Mn pairs at 3.80 Å)", "energy_meV_per_magnetic_atom": -9.2}, {"order": "spins opposed in none of the Mn–Mn pairs at 3.32 Å, none at 4.00 Å, none at 6.58 Å, all of the Ce1–Ce2 pairs at 6.05 Å and all of the Ce1–Mn pairs at 3.80 Å", "energy_meV_per_magnetic_atom": 0}]}, "ground_state": {"method": "r²SCAN", "program": "dft", "energy_above_hull_meV_per_atom": 26}, "notes_on_the_results": {"notes": ["By their coarse meshes of k-points, the list's energies can be several meV off.", "Mn spins are parallel out to 3.33 Å, and opposed in all of the Mn–Mn pairs at 3.99 Å and in all at 5.20 Å. Ce spins are opposed in all of the Ce1–Ce1 pairs at 3.99 Å and in all of the Ce2–Ce2 pairs at 3.99 Å.", "This is the lowest state found from 16 collinear starts. The list's distances and energies, per Ce or Mn atom, are from rougher runs with fewer k-points, on the structure relaxed from parallel spins. With the two compared states relaxed and with the full k-points, this state lies 82 meV per Ce or Mn atom below the state that parallel spins led to. The order that is lowest in the list ends 11.6 meV per Ce or Mn atom above this one. Some spins of a parallel start turned over by themselves, so there is no relaxed parallel state to compare with. The list leaves out further states, from −97 up.", "The ground state's bands, in r²SCAN, touch or overlap only slightly, and that functional can close a real gap."]}}